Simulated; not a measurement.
{"film": "amorphous In–Ga–Zn oxide (In:Ga:Zn = 2:3:1)", "defect": "one added H", "series": "Added H atoms in amorphous In–Ga–Zn oxide (In:Ga:Zn = 2:3:1), from site to site", "method": "Plane-wave PAW DFT in our DFT code, at the one k-point (¼, ¼, ¼) and at the film's own fixed lattice. r²SCAN found the structures, with the middle of a smooth cutoff at 330 eV in the searches and then at 540 eV. HSE06, DD-PBE0 and HISS are single points at those structures, at 510 eV. DD-PBE0 has 1/ε∞ = 0.282 of exact exchange, by the film's calculated ε∞, and HISS is a double range-separated hybrid. An even number of electrons was relaxed without spin, and then tested for a lower magnetic state in r²SCAN, but in the hybrids only at saddles with a narrow gap. \"HSE06, relaxed\" is no single point, but has each structure converged again in HSE06. At each charge DFT relaxed starting structures about the site, and for a full shell that stayed there a learned potential proposed more. The lowest form at the site was taken, which needn't be the lowest in the cell. Where hops were searched, it then settled, step by step, into any lower minimum that it reaches with its electrons kept, either over less than 0.2 eV or, if that minimum is no hop away, by a way no higher than its lowest hop. Values are for the settled form unless they say otherwise. H was searched throughout one sphere, of radius 3.5 Å about an O, so its forms lie at different places. At +1 it's a hydroxyl. At −1 it was searched as H⁻ on metal, and separately as a hydroxyl beside two electrons that metals trap within 4.2 Å of the H, and a level takes the lower of those in each method unless it says otherwise. That second search mostly began by drawing two metals together as the O between them made way. It had no learned potential, hops or settling, so how fast its form arises is unknown, and charge 0 wasn't started from it. A formation energy has the Fermi level at the conduction edge, counts O from ½O₂ and H from ½H₂ at rest, and has Kumagai and Oba's correction for a charge's images. A level (q/q′) is the Fermi level at which those charges tie. Levels are counted from the same method's conduction edge in the perfect cell, with its atoms at rest, so a negative one is in the gap and a positive one in the band. That edge is at Γ, from a 2×2×2 mesh. Electrons that spread over more than a quarter of the atoms are the band's, and give no value. Atoms' shares and charges, lengths and harmonic wavenumbers are r²SCAN's. A free energy adds the ideal gas and three modes for each atom that comes or goes, and no other change in the film's vibrations or edges. To see whether the glass itself had relaxed, each full shell's form was undone, with any missing O put back in the best of up to 25 holes. A form one hop away wasn't, and may include such a gain. It's the end of one of the lowest few hops, and others may end lower. In, Ga and Zn count as bonded to O within 2.65, 2.35 and 2.5 Å, and to H within 2.45, 2.2 and 2.25. A bond to O is broken or made if it passes that by 0.15 Å on both sides. Coordinates are in Å from the O, the vacant site, the H or the middle of two H.", "film's_making": "The film is modelled by 8 cubic, periodic and stoichiometric cells of 174 atoms, with no surface and no hydrogen of their own. A learned potential cooled each from a melt, at 10 K/ps from 1,900 to 700 K, at no pressure. r²SCAN relaxed the cells to zero pressure, though a cube keeps a shear stress of about 1 GPa, and aged them: it put a vacancy (neutral, and +2) or a proton at each O, or a hydride beside each metal atom, relaxed, undid that and relaxed again, and kept any form that was over 0.04 eV lower with no O–O or metal–metal bond. A wider search can still find lower ones. A sputtered or ALD film isn't made so, and its structure may differ.", "known_errors": "At 34 sites r²SCAN's search was repeated with twice the effort and another seed. Of their 60 forms, 49 kept their energy within 0.05 eV. Seven came out lower, by up to 0.4 eV (about 30% of r²SCAN's gap), and four higher, by up to 0.75. Forms in five compositions were relaxed again in cells eight times as large, in r²SCAN at the lower cutoff and with no new search. Some bare vacancies then gave their electrons to the band, and fell by 0.4 to 1.5 eV (30% of r²SCAN's gap or more), so the small cell can hold forms that a film wouldn't. They were all three neutral ones whose filled level lay within 0.3 eV of the conduction edge, three of 13 from there to 0.7, and seven of nine at +1 within 0.6, but none of 13 deeper forms. With electrons kept at the defect, 39 levels moved by 0.05 eV (root mean square; 4% of that gap), and 81 formation energies by 0.06, but 20 others, in which more than five atoms move over 0.5 Å, by 0.18 (15%). At the same structures, 16 r²SCAN levels differed in VASP by 0.04 eV, and 40 formation energies by 0.07 (root mean squares; 3 and 5% of the gap). From each method's conduction edge, 29 levels lay on average 0.57 eV higher in r²SCAN than in the RPA with G₀W₀'s edge, and 0.40 higher in HSE06 (19 and 14% of G₀W₀'s gap). DD-PBE0's and HISS's differed from the RPA's by 2 and 5% of it (root mean squares), though their gaps are 17% wider. Those tests were made before the hydroxyl was searched at −1. With about twice the starts its energy stayed within 0.05 eV at 17 of 24 sites, fell at six, by up to 0.3 eV (about 25% of r²SCAN's gap), and rose at one, by 0.4. A site then also starts from the whole cell's other minima, which lowered about one in eight, by a median of 0.3 eV and up to 1.2. Others may be missed by as much. In cells eight times as large, 20 forms with two electrons trapped beside one H were relaxed again too. Five of the nine whose filled level lay over r²SCAN's conduction edge or within 0.3 eV of it gave them to the band, but none of 11 deeper ones. With their electrons kept, their levels moved by 0.05 eV (root mean square; 3% of r²SCAN's gap). With the hydroxyl, 13 r²SCAN levels differed in VASP by 0.02 eV (2% of the gap), and 11 lay on average 0.57 eV over the RPA's, HSE06's 0.36 over, DD-PBE0's 0.04 under and HISS's 0.06 over (19, 12, 1 and 2% of G₀W₀'s gap). The correction for images puts its whole charge at the H, which by a model of two point charges lowers its level by about 0.02 eV.", "lab_check": "We found no measured thermodynamic level or formation energy of this defect in an amorphous film, so those and their trends with composition are unchecked. r²SCAN and HSE06 make H a shallow donor in crystalline ZnO, In₂O₃ and β-Ga₂O₃, as H or muonium is observed to be, while DD-PBE0 and HISS put its (+1/−1) level 0.3 eV under β-Ga₂O₃'s conduction edge. In dense amorphous InGaZnO₄ each method makes the lowest H⁺ stabler than the lowest H⁻ up to the conduction edge, in all eight cells, and in HSE06 no neutral atom was stable at any of 58 sites, as measured carriers and muons imply. A hydroxyl beside two trapped electrons, which was searched after that check, is stabler than the cell's lowest H⁺ at the edge in one of them in DD-PBE0 and HISS, and in none in r²SCAN or HSE06. With no bar set, H⁻'s filled level there (at the 50 or so sites where it stood out from the valence band) was on average 27% shallower in HSE06 than a measured state that grows with H but may be OH's, and 3 to 6% deeper in HISS and DD-PBE0. Five of hydrogen's harmonic wavenumbers in crystalline ZnO and In₂O₃ were 5.3% from measured ones in r²SCAN (root mean square, with the stretches' anharmonicity taken out), which just misses our bar of 5%. HSE06's gap of amorphous InGaZnO₄ is 21% under measured ones, and DD-PBE0's and HISS's are 8 to 9% over.", "cell": {"atoms": "In24 Ga36 Zn12 O102", "side_Å": 12.98, "film's_density_g/cm³": 5.81}, "site": "cell 2, site 158, an O that was chosen at random, apart from its cell's others, but its defect then led to a lower form of the cell, in which it needn't be a typical one", "cell's_gap_eV": {"r²SCAN": 1.59, "HSE06": 2.67, "DD-PBE0": 3.68, "HISS": 3.64, "HSE06, relaxed": 2.75}, "calculated_static_permittivity_in_the_correction": 12.9, "charges": [{"charge": "+1", "starting_structures": "54, of which 7 went to another place or bonding", "hydrogen_is": "a hydroxyl", "hydrogen": [{"nearest_O_Å": 1.011, "next_O_Å": 1.64, "between_those_O_Å": 2.64, "nearest_O's_metals": "Ga at 1.87 Å (4 O), Zn at 1.95 Å (4 O)", "Bader_charge_e": 0.66}], "from_the_chosen_site_Å": 3.85, "film's_change": {"furthest_move": "In by 2.77 Å", "move_over_0.5_Å": "2 In, 8 O and 1 Ga", "bonds_broken": "5 In–O and 1 Ga–O", "bonds_made": "5 In–O, 1 Ga–O and 1 Zn–O"}, "atoms_within_3.5_Å_xyz": "H 0.00 0.00 0.00; O -0.15 -0.94 -0.34; O 0.33 1.36 0.85; Zn 1.01 -2.16 0.64; Ga -0.92 -1.18 -2.03; O 0.88 1.85 -1.86; Ga 0.79 2.72 -0.24; Ga 0.71 1.43 2.60; O 3.21 -0.19 0.90; O -0.21 -0.16 -3.41; Ga -0.57 1.62 -2.96", "H's_wavenumbers_cm⁻¹": [2841, 1262, 858], "of_which_the_images'_correction_in_r²SCAN_eV": 0.05}, {"charge": "0", "searched_without": "any start from the hydroxyl beside trapped electrons, which with one electron may be a form too, and the lowest", "starting_structures": "2, of which 2 gave electrons to the conduction band", "no_form": "r²SCAN found none here, and the hybrids weren't tried."}, {"charge": "−1", "starting_structures": "45, of which 5 gave electrons to the conduction band and 2 went to another place or bonding", "hydrogen_is": "H on metal", "hydrogen": [{"nearest_O_Å": 2.487, "its_metals": "In at 1.79 Å (4 O), In at 2.06 Å (5 O)", "Bader_charge_e": -0.43}], "from_the_chosen_site_Å": 3.02, "film's_change": {"furthest_move": "O by 1.11 Å", "move_over_0.5_Å": "2 O", "bonds_broken": "1 In–O", "bonds_made": "1 In–O"}, "H's_wavenumbers_cm⁻¹": [1640, 721, 699], "highest_filled_Kohn–Sham_level_with_over_8%_on_H,_where_near_or_over_the_valence_edge_eV": {"r²SCAN": -1.33, "HSE06": -2.19, "DD-PBE0": -3.17, "HISS": -3.0, "HSE06, relaxed": -2.23}, "of_which_the_images'_correction_in_r²SCAN_eV": 0.13, "to_add_for_a_free_energy_eV": {"for its H, against 0.05 bar of H₂": {"100 °C": 0.3}}}, {"charge": "−1", "starting_structures": "98, of which 41 gave electrons to the conduction band, 10 went to another place or bonding and 7 trapped their charge elsewhere in the film", "hydrogen_is": "a hydroxyl", "hydrogen": [{"nearest_O_Å": 0.992, "next_O_Å": 1.64, "between_those_O_Å": 2.59, "nearest_O's_metals": "Zn at 1.96 Å (4 O), In at 2.20 Å (4 O), In at 2.23 Å (6 O)", "Bader_charge_e": 0.64}], "trapped_electrons": {"of_the_highest_filled_level": "Ga with 3 O has 23% (and gains 0.66 e), In with 4 O has 16% (and gains 0.43 e)", "closest_of_those_metals": "Ga–In at 2.70 Å, against 3.57 in the perfect film"}, "from_the_chosen_site_Å": 1.57, "film's_change": {"furthest_move": "O by 1.75 Å", "move_over_0.5_Å": "1 O, 1 In and 1 Zn", "bonds_broken": "1 In–O, 1 Ga–O and 1 Zn–O", "bonds_made": "1 In–O"}, "H's_wavenumbers_cm⁻¹": [3146, 1010, 984], "trapped_electrons'_Kohn–Sham_level_eV": {"r²SCAN": -0.47, "HSE06": -1.07, "DD-PBE0": -1.96, "HISS": -1.59, "HSE06, relaxed": -1.17}, "of_which_the_images'_correction_in_r²SCAN_eV": 0.08, "to_add_for_a_free_energy_eV": {"for its H, against 0.05 bar of H₂": {"100 °C": 0.44}}, "relaxed_at_+1,_in_r²SCAN_at_the_lower_cutoff": {"over_the_form_given_at_+1_eV": 0.45, "film's_furthest_atom_from_its_first_place_Å": 0.26}}], "level_(+1/−1)_from_the_conduction_edge_eV": {"r²SCAN": 0.75, "HSE06": 0.54, "DD-PBE0": 0.13, "HISS": 0.25, "HSE06, relaxed": 0.51}, "that_level_with_each_form_at_−1_eV": {"searched as H⁻ on metal": {"r²SCAN": 1.29, "HSE06": 1.12, "DD-PBE0": 0.7, "HISS": 0.81, "HSE06, relaxed": 1.09}, "searched as a hydroxyl beside two trapped electrons": {"r²SCAN": 0.75, "HSE06": 0.54, "DD-PBE0": 0.13, "HISS": 0.25, "HSE06, relaxed": 0.51}}, "stable_charge_at_the_conduction_edge,_before_any_hop": {"r²SCAN": "+1", "HSE06": "+1", "DD-PBE0": "+1", "HISS": "+1", "HSE06, relaxed": "+1"}, "those_methods_agree_on_it": true, "notes": ["Adding this defect and undoing it lowered the cell by 0.60 eV in r²SCAN, so the search began again from the lower cell, in which the chosen O may have moved, and all values are counted from that.", "At charge +1, it settled outside the places or the bonding that were searched, and the values are for where it went.", "At charge +1, the film doesn't go back once the defect is undone, but in r²SCAN stays 0.40 eV over where it began.", "In the second form at −1, the film doesn't go back once the defect is undone, but in r²SCAN stays 1.50 eV over where it began."], "note_on_the_runs": "A run of rough relaxations has up to four, with the time of all and the steps of the longest.", "run_times": ["rough r²SCAN relaxations of a search, in our DFT code, 118 runs (174 to 175 atoms): 63 to 2,962 s each on 4 vCPUs (AMD EPYC, AMD EPYC 9755, Intel Xeon).", "relaxations with a learned potential, and not DFT, 8 runs (175 atoms): 6 to 8 s each on one shared H100.", "r²SCAN relaxation and single point, in our DFT code, 6 runs (174 to 175 atoms): 156 to 628 s each on 8 vCPUs (AMD EPYC, Intel Xeon).", "single points in HSE06, DD-PBE0, HISS, with the search for lower states, in our DFT code, 4 runs (174 to 175 atoms): 39 to 42 s each on one H100.", "HSE06 relaxation and single point, in our DFT code, 4 runs (174 to 175 atoms): 23 to 31 s each on one H100.", "r²SCAN force constants by finite differences, in our DFT code, 3 runs (175 atoms): 319 to 811 s each on 8 vCPUs (AMD EPYC, AMD EPYC 9755, Intel Xeon).", "rough r²SCAN relaxations of a search, in our DFT code, 29 runs (174 to 175 atoms): 11 to 55 s each on one H100.", "r²SCAN relaxation and single point, in our DFT code, 3 runs (174 to 175 atoms): 13 to 23 s each on one H100.", "the molecule H₂ in each method, in our DFT code (2 atoms): 59 s on one H200.", "single points in r²SCAN, HSE06, DD-PBE0, HISS, with the search for lower states, in our DFT code (174 atoms): 140 s on one H100.", "single points in HSE06, with the search for lower states, in our DFT code (174 atoms): 48 s on one H100."]}